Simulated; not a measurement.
{"formula": "CsLiAlSb2", "space_group": "C2/m", "property": "band gap", "method": {"name": "HSE06, without phonons or spin–orbit coupling, but for the values that name the coupling", "program": "dft", "known_error": "In our tests HSE06 closed several narrow gaps, of up to 0.3 eV, and an optical one of 0.75 eV. A zero can also be false where the real crystal has a lower symmetry."}, "values": {"band_gap_eV": 0.0, "band_gap_with_spin_orbit_eV": 0.0}, "structure": {"cell": {"a": 15.077, "b": 3.814, "c": 12.461, "beta": 119.57}, "sites": [["Cs", "4i", 0.177, 0, 0.1272], ["Li", "4i", 0.3479, 0, 0.5996], ["Al", "4i", 0.0213, 0, 0.6542], ["Sb", "4i", 0.1534, 0, 0.57], ["Sb", "4i", 0.4644, 0, 0.1857]], "relaxed_in": "r²SCAN+rVV10", "starting_structure": "a calculated one from the Alexandria database"}, "ground_state": {"method": "r²SCAN+rVV10", "program": "dft", "energy_above_hull_meV_per_atom": 72, "band_gap_eV": 0.0, "band_gap_with_spin_orbit_eV": 0.0, "magnetic_order": "none"}, "notes_on_the_results": {"notes": ["When HSE06 is made self-consistent with spin–orbit coupling, there is still no gap."]}, "run_times": {"this_property": ["HSE06 single point with band energies (10 atoms, 54 k-points, bands at 10 k-points): 40 s on 16 vCPUs (Intel Xeon).", "r²SCAN+SOC single point with band energies (10 atoms, 108 k-points, with a search for the band edges over many further k-points): 48 s on 16 vCPUs (Intel Xeon).", "HSE06+SOC single point with band energies (10 atoms, 54 k-points, bands at 3 k-points): 4.1 min on 32 vCPUs (Intel Xeon).", "r²SCAN single point (10 atoms, 36 k-points): 8 s on 4 vCPUs (Intel Xeon).", "r²SCAN single point (10 atoms, 320 k-points): 11 s on 16 vCPUs (Intel Xeon).", "r²SCAN single point with band energies (10 atoms, 160 k-points, bands at 232 k-points): 29 s on 16 vCPUs (Intel Xeon).", "Together these used 2.8 vCPU-hours."]}}